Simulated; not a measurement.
{"formula": "Pb3Zn3(TeO6)(PO4)2", "space_group": "P321", "property": "band gap under pressure", "method": {"name": "r²SCAN, from cells of slightly less and more volume with the shape and atoms relaxed, at 0 K", "program": "dft", "known_error": "In our tests of r²SCAN on nine mostly stiff crystals without moments, the gap's dE/d ln V was on average 1.0 eV from the measured one and its dE/dP 7 meV per GPa, though a soft crystal's error per GPa can be many times that."}, "notes": ["The slopes leave out spin–orbit coupling, which can change them.", "The remaining notes are on the crystal's structure and ground state.", "The gap in r²SCAN is typically 20 to 30% too narrow, by our tests.", "With spin–orbit coupling a gap in r²SCAN is usually too narrow, so it needn't be nearer the real one than the gap without."], "caution": "Some of these results are doubtful; see the notes after them.", "values": {"gap_slope_with_pressure_meV_per_GPa": 7.4, "gap_slope_with_log_volume_eV": -0.64, "least_direct_gap_slope_with_log_volume_eV": -1.99, "hydrostatic_bulk_modulus_GPa": 85.7}, "structure": {"cell": {"a": 8.402, "c": 5.195}, "sites": [["Pb", "3e", 0.4063, 0, 0], ["Zn", "3f", 0.7506, 0, 0.5], ["P", "2d", "1/3", "2/3", 0.4526], ["Te", "1a", 0, 0, 0], ["O", "2d", "1/3", "2/3", 0.7458], ["O", "6g", 0.0923, 0.2165, 0.7883], ["O", "6g", 0.2007, 0.7269, 0.3382]], "relaxed_in": "r²SCAN", "starting_structure": "a measured one from the Crystallography Open Database"}, "ground_state": {"method": "r²SCAN", "program": "dft", "energy_above_hull_meV_per_atom": 0, "band_gap_eV": 3.78, "band_gap_with_spin_orbit_eV": 3.56, "magnetic_order": "none"}, "notes_on_the_results": {"notes": ["With 2% less and more volume (steps of 0.02 in ln V), and the shape and atoms relaxed, the pressure changes by +1.79 and −1.63 GPa, which is a bulk modulus of 85.7 GPa. Each 1% of volume changes a by 0.39% and c by 0.22%.", "The r²SCAN gap changes by +9 meV when squeezed and by −16 meV when stretched, so dE/d ln V is −0.64 eV and dE/dP is 7.4 meV per GPa. The two sides differ, so that slope is rough.", "The least direct gap changes by +37 meV when squeezed and by −43 meV when stretched, so its dE/d ln V is −1.99 eV and its dE/dP is 23.2 meV per GPa.", "A slope of under 1 eV in the volume is within the method's error, so even its sign is unsure."]}, "run_times": {"this_property": ["r²SCAN relaxation in a fixed cell, 5 runs (23 atoms, 175 k-points): from 21 s (3 steps) to 53 s (6 steps) on 16 vCPUs (AMD EPYC), summing to 2.9 min.", "r²SCAN single point with band energies, 3 runs (23 atoms, 36 k-points, bands at 17 k-points): 21 to 22 s each on 4 vCPUs (AMD EPYC), summing to 65 s.", "Together these used 51 vCPU-minutes."]}}